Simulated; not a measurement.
{"series": "Core levels of the products of the adsorption of AsH3 on the metals, nitrides and oxides that meet in selective deposition", "what_changes": "the surface", "about": "These values are gathered from the members' own records, and the series may have further members that aren't given here. A pair of members is compared in the methods that have both. The methods disagree on it if two put it in opposite orders, each by more than any stated margin, and it's otherwise too close to tell if one is within that margin. Signs are counted likewise. A percentage is null where the mean size is within the margin. Agreement between methods doesn't show that they're right.", "quantities": [{"quantity": "As 3d5/2 binding energy from the Fermi level, in eV", "methods_and_checks": ["Plane-wave PAW DFT in VASP 6.6.1, as the difference of total energies with and without a core hole, corrected on a surface for the hole's periodic images. Each functional takes the same structure, which r²SCAN+rVV10 in our DFT code relaxed, mostly from a learned potential's proposal. Each element's binding energies are tied to one measured line, so the functionals' agreement on their size shows little, and it's their changes between members that test them. The runs have a frozen core, and on our test molecules r²SCAN's 2p shifts of Al, Si, P and S were on average 6 to 7% larger than all-electron PySCF's, by up to 0.6 eV, and some metals' were off by as large a share or more. A small shift whose initial- and final-state parts nearly cancel can be off by a larger one. A member with unlike atoms of an element gives the sort that its note names. Unless the quantity names an element, that atom can be of another element from one member to the next, as the one that binds comes first. Outside metals each face has its own zero, its vacuum level, so a change of binding energy between faces includes that of their potentials, and spectra wouldn't show it as it stands. Members can differ in their site and coverage, and their own records have the known errors."], "members": [{"member": "bare Co(0001)", "note": "3d5/2 of As, bonded to 3 Co of the surface; its sort is unchecked against measurements", "r²SCAN": 39.98, "RPBE": 40.25, "PBEsol": 40.33}, {"member": "bare Ru(0001)", "note": "3d5/2 of As, bonded to 3 Ru of the surface; its sort is unchecked against measurements", "r²SCAN": 40.18, "RPBE": 40.32, "PBEsol": 40.36}, {"member": "Ru(0001), with a quarter layer of O in hcp hollows (2×2)", "note": "3d5/2 of As, bonded to 3 Ru of the surface; its sort is unchecked against measurements", "r²SCAN": 40.29, "RPBE": 40.45, "PBEsol": 40.48}, {"member": "bare Mo(110)", "note": "3d5/2 of As, bonded to 4 Mo of the surface; its sort is unchecked against measurements", "r²SCAN": 40.07, "RPBE": 40.24, "PBEsol": 40.29}, {"member": "Mo(110), with half a layer of O in threefold hollows (2×1)", "note": "3d5/2 of As in AsH, bonded to H, and to 3 Mo of the surface; its sort is unchecked against measurements", "r²SCAN": 40.29, "RPBE": 40.45, "PBEsol": 40.48}, {"member": "bare W(110)", "note": "3d5/2 of As, bonded to 4 W of the surface; its sort is unchecked against measurements", "r²SCAN": 40.19, "RPBE": 40.35, "PBEsol": 40.39}], "agreement": {"margin": 0.1, "all methods": {"on_each_member's_sign": {"agree": 6, "disagree": 0}, "on_each_pair's_order": {"agree": 6, "disagree": 0, "too_close_to_tell": 9}}, "RPBE against r²SCAN": {"on_each_member's_sign": {"agree": 6, "disagree": 0}, "on_each_pair's_order": {"agree": 7, "disagree": 0, "too_close_to_tell": 8}, "mean_difference": 0.177, "mean_absolute_difference_as_percent_of_the_mean_size": 0.4, "mean_absolute_difference_in_changes_between_members_as_percent_of_their_mean_size": 30.6}, "PBEsol against r²SCAN": {"on_each_member's_sign": {"agree": 6, "disagree": 0}, "on_each_pair's_order": {"agree": 6, "disagree": 0, "too_close_to_tell": 9}, "mean_difference": 0.222, "mean_absolute_difference_as_percent_of_the_mean_size": 0.6, "mean_absolute_difference_in_changes_between_members_as_percent_of_their_mean_size": 42.8}}}, {"quantity": "shift from free AsH3's As bonded to 3 H, in eV", "methods_and_checks": ["Plane-wave PAW DFT in VASP 6.6.1, as the difference of total energies with and without a core hole, corrected on a surface for the hole's periodic images. Each functional takes the same structure, which r²SCAN+rVV10 in our DFT code relaxed, mostly from a learned potential's proposal. Each element's binding energies are tied to one measured line, so the functionals' agreement on their size shows little, and it's their changes between members that test them. The runs have a frozen core, and on our test molecules r²SCAN's 2p shifts of Al, Si, P and S were on average 6 to 7% larger than all-electron PySCF's, by up to 0.6 eV, and some metals' were off by as large a share or more. A small shift whose initial- and final-state parts nearly cancel can be off by a larger one. A member with unlike atoms of an element gives the sort that its note names. Unless the quantity names an element, that atom can be of another element from one member to the next, as the one that binds comes first. Outside metals each face has its own zero, its vacuum level, so a change of binding energy between faces includes that of their potentials, and spectra wouldn't show it as it stands. Members can differ in their site and coverage, and their own records have the known errors."], "members": [{"member": "bare Co(0001)", "note": "3d5/2 of As, bonded to 3 Co of the surface; counted from free AsH3's As bonded to 3 H; its sort is unchecked against measurements", "r²SCAN": -3.95, "RPBE": -3.89, "PBEsol": -3.47}, {"member": "bare Ru(0001)", "note": "3d5/2 of As, bonded to 3 Ru of the surface; counted from free AsH3's As bonded to 3 H; its sort is unchecked against measurements", "r²SCAN": -3.72, "RPBE": -3.73, "PBEsol": -3.37}, {"member": "Ru(0001), with a quarter layer of O in hcp hollows (2×2)", "note": "3d5/2 of As, bonded to 3 Ru of the surface; counted from free AsH3's As bonded to 3 H; its sort is unchecked against measurements", "r²SCAN": -3.45, "RPBE": -3.45, "PBEsol": -3.11}, {"member": "bare Mo(110)", "note": "3d5/2 of As, bonded to 4 Mo of the surface; counted from free AsH3's As bonded to 3 H; its sort is unchecked against measurements", "r²SCAN": -4.24, "RPBE": -4.23, "PBEsol": -3.87}, {"member": "Mo(110), with half a layer of O in threefold hollows (2×1)", "note": "3d5/2 of As in AsH, bonded to H, and to 3 Mo of the surface; counted from free AsH3's As bonded to 3 H; its sort is unchecked against measurements", "r²SCAN": -3.56, "RPBE": -3.57, "PBEsol": -3.27}, {"member": "bare W(110)", "note": "3d5/2 of As, bonded to 4 W of the surface; counted from free AsH3's As bonded to 3 H; its sort is unchecked against measurements", "r²SCAN": -3.84, "RPBE": -3.89, "PBEsol": -3.59}], "agreement": {"margin": 0.1, "all methods": {"on_each_member's_sign": {"agree": 6, "disagree": 0}, "on_each_pair's_order": {"agree": 12, "disagree": 1, "too_close_to_tell": 2}}, "RPBE against r²SCAN": {"on_each_member's_sign": {"agree": 6, "disagree": 0}, "on_each_pair's_order": {"agree": 14, "disagree": 0, "too_close_to_tell": 1}, "mean_difference": 0.0, "mean_absolute_difference_as_percent_of_the_mean_size": 0.6, "mean_absolute_difference_in_changes_between_members_as_percent_of_their_mean_size": 11.8}, "PBEsol against r²SCAN": {"on_each_member's_sign": {"agree": 6, "disagree": 0}, "on_each_pair's_order": {"agree": 12, "disagree": 1, "too_close_to_tell": 2}, "mean_difference": 0.347, "mean_absolute_difference_as_percent_of_the_mean_size": 9.1, "mean_absolute_difference_in_changes_between_members_as_percent_of_their_mean_size": 26.7}}}, {"quantity": "shift from the substrate's own line, of a surface atom that the species has changed, in eV", "methods_and_checks": ["Plane-wave PAW DFT in VASP 6.6.1, as the difference of total energies with and without a core hole, corrected on a surface for the hole's periodic images. Each functional takes the same structure, which r²SCAN+rVV10 in our DFT code relaxed, mostly from a learned potential's proposal. Each element's binding energies are tied to one measured line, so the functionals' agreement on their size shows little, and it's their changes between members that test them. The runs have a frozen core, and on our test molecules r²SCAN's 2p shifts of Al, Si, P and S were on average 6 to 7% larger than all-electron PySCF's, by up to 0.6 eV, and some metals' were off by as large a share or more. A small shift whose initial- and final-state parts nearly cancel can be off by a larger one. A member with unlike atoms of an element gives the sort that its note names. Unless the quantity names an element, that atom can be of another element from one member to the next, as the one that binds comes first. Outside metals each face has its own zero, its vacuum level, so a change of binding energy between faces includes that of their potentials, and spectra wouldn't show it as it stands. Members can differ in their site and coverage, and their own records have the known errors."], "members": [{"member": "bare Co(0001)", "note": "2p3/2 of surface Co bonded to 9 Co, and to As of the species; its own record has a doubt; its sort is unchecked against measurements", "r²SCAN": -0.05, "RPBE": -0.07, "PBEsol": -0.09}, {"member": "bare Ru(0001)", "note": "3d5/2 of surface Ru bonded to H and 9 Ru, and to As of the species; its sort is unchecked against measurements", "r²SCAN": -0.28, "RPBE": -0.28, "PBEsol": -0.28}, {"member": "Ru(0001), with a quarter layer of O in hcp hollows (2×2)", "note": "3d5/2 of surface Ru bonded to H and 9 Ru, and to As of the species; its sort is unchecked against measurements", "r²SCAN": -0.37, "RPBE": -0.36, "PBEsol": -0.37}, {"member": "bare Mo(110)", "note": "3d5/2 of surface Mo bonded to 10 Mo, and to As of the species; its sort is unchecked against measurements", "r²SCAN": -0.15, "RPBE": -0.17, "PBEsol": -0.18}, {"member": "Mo(110), with half a layer of O in threefold hollows (2×1)", "note": "3d5/2 of surface Mo bonded to H, O and 10 Mo, and to As of the species; its sort is unchecked against measurements", "r²SCAN": 0.17, "RPBE": 0.13, "PBEsol": 0.12}, {"member": "bare W(110)", "note": "4f7/2 of surface W bonded to H and 10 W, and to As of the species; its sort is unchecked against measurements", "r²SCAN": -0.08, "RPBE": -0.1, "PBEsol": -0.11}], "agreement": {"margin": 0.1, "all methods": {"on_each_member's_sign": {"agree": 4, "disagree": 0, "too_close_to_tell": 2}, "on_each_pair's_order": {"agree": 10, "disagree": 0, "too_close_to_tell": 5}}, "RPBE against r²SCAN": {"on_each_member's_sign": {"agree": 4, "disagree": 0, "too_close_to_tell": 2}, "on_each_pair's_order": {"agree": 11, "disagree": 0, "too_close_to_tell": 4}, "mean_difference": -0.015, "mean_absolute_difference_as_percent_of_the_mean_size": 10.0, "mean_absolute_difference_in_changes_between_members_as_percent_of_their_mean_size": 9.0}, "PBEsol against r²SCAN": {"on_each_member's_sign": {"agree": 4, "disagree": 0, "too_close_to_tell": 2}, "on_each_pair's_order": {"agree": 10, "disagree": 0, "too_close_to_tell": 5}, "mean_difference": -0.025, "mean_absolute_difference_as_percent_of_the_mean_size": 13.6, "mean_absolute_difference_in_changes_between_members_as_percent_of_their_mean_size": 10.7}}}]}